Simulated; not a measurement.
{"film": "amorphous In–Ga–Zn oxide (In:Ga:Zn = 1:1:2)", "defect": "one H in an oxygen vacancy", "method": "Plane-wave PAW DFT in VASP 6.6.1, with the potentials In_d, Ga_d_GW, Zn, O and H, at 450 eV, in a periodic amorphous cell of about 72 metal atoms, made self-consistent at the one k-point (¼, ¼, ¼). Each run begins with a rough one in PBEsol, which in a charged cell gives a BRMIX warning, as it starts from neutral atoms. Every run is a single point at a structure that r²SCAN relaxed in our DFT code, in a cell that a learned potential had quenched. A defect's structure is a minimum from a search about one site. It needn't be the lowest there, nor its charge the stable one. The cell has one defect for about 100 O, and a uniform background cancels any charge. Its O are matched to the perfect film's by the least movement, which also names any vacant site, and a distance from the defect is from the nearest of that site and its H. r²SCAN and LAK are meta-GGAs, and HSE06 is a screened hybrid. A shift is a core electron's binding energy, as XPS sees it, less its element's mean in the perfect cell. An initial-state shift has no hole, and is that of the depth of r²SCAN's 1s level, for the metals too. A shift with the hole comes from the cost in total energy of taking an electron from one atom's O 1s, In 3d, Ga 2p or Zn 2p shell and out of the cell, while the valence electrons relax, without spin, and the atoms and the other core electrons are held. That cost less the 1s level's depth is set against its mean over eight O, or two atoms of that metal, drawn at random from the perfect cell, and the difference is added to the initial-state shift. A defect's cell is aligned with the perfect one on the levels of the half of the atoms that lie furthest from the defect. The atoms described are any hydroxyl's O, the nearest metal to any H on metal and, where electrons are trapped, the nearby metal or pair of metals whose spheres gain most s electrons in r²SCAN. Beside an H, those must also match the metals that hold the electrons in our DFT code. If that leaves no O or no metal, the most changed one is added, which is that within 4 Å whose 1s level the defect moves most, up or down. In, Ga and Zn count as bonded to O within 2.65, 2.35 and 2.5 Å, and to H within 2.45, 2.2 and 2.25, and H to O within 1.3.", "film's_making": "The film is modelled by 8 cubic, periodic and stoichiometric cells of 162 atoms, with no surface and no hydrogen of their own. A learned potential cooled each from a melt, at 30 K/ps from 1,900 to 700 K, at no pressure. Most compositions were cooled more slowly, but those like this one then tend to crystallise. r²SCAN relaxed the cells to zero pressure, though a cube keeps a shear stress of about 1 GPa, and aged them: it put a vacancy (neutral, and +2) or a proton at each O, or a hydride beside each metal atom, relaxed, undid that and relaxed again, and kept any form that was over 0.04 eV lower with no O–O or metal–metal bond. A wider search can still find lower ones. A sputtered or ALD film isn't made so, and its structure may differ.", "known_errors": "An initial-state shift can have the wrong sign beside a defect: in our first 450 or so defects, r²SCAN's hole added 0.4 to 1.0 eV at a hydroxyl, and took 0.3 to 1.0 eV from a metal with trapped electrons, 0.2 ± 0.1 from a hydride's metal and 0.1 ± 0.2 from an O beside a vacancy. Beside a charged defect that was alone, with no free carriers, the shifts would be roughly 0.2 eV higher for each positive charge and lower for each negative one, which can be 100% of them, and that isn't added. The few drawn atoms leave the zero of the shifts with a hole unsure by about 0.04 eV, or 8% of a shift of 0.5 eV. In five defects' cells, a cutoff of 600 eV or four k-points moved r²SCAN's shifts by at most 0.01 eV, or 2% of their mean size. Between gases, such shifts were within about 5% of those of PySCF with all electrons, though each metal had only two or three gases. No larger cell was tried, and no second code has repeated a film.", "lab_check": "Against hydroxyls' measured O 1s shifts in eight crystalline hydroxides and oxyhydroxides, r²SCAN's were 14% (0.16 eV) off on average, mostly too small, which passes our bar of 25%. LAK's and HSE06's were 12% off. In amorphous InGaZnO₄, ZnGa₂O₄ and ZnAl₂O₄, seven separations of O 1s from a metal's line, less the same in that metal's own oxide, were 92% (0.23 eV) off in r²SCAN, which misses that bar, though the sources themselves scatter by 0.1 to 0.3 eV. The shifts of metal–metal bonds in GaSe and InSe had the right sign and were 33% too small, but are too few for a test. No shift at a vacancy or a hydride was checked.", "series": "XPS shifts: single H atoms in oxygen vacancies in amorphous In–Ga–Zn oxide (In:Ga:Zn = 1:1:2)", "cell": {"name": "cell 5, site 159", "atoms_with_no_defect": "In18 Ga18 Zn36 O90", "side_Å": 12.83, "film's_density_g/cm³": 5.67}, "charge": "+1", "hydrogen_is": "H on metal", "metals_about_the_vacant_site_in_the_perfect_film": "Ga2Zn", "atoms_within_4_Å_of_the_defect_or_described_below,_by_their_numbers_in_this_cell,_xyz_in_Å": "the vacant site: -0.18 0.20 0.16; H 161: 0.00 0.00 0.00; Ga 27: 1.23 0.02 1.06; Zn 63: -0.24 -1.41 -1.20; Ga 21: -2.03 1.08 1.44; O 119: -2.27 -0.65 1.69; O 109: 2.10 -1.58 0.81; O 147: -0.01 2.93 -0.58; O 122: 0.90 0.31 2.86; O 110: 2.52 1.35 1.01; O 98: -1.92 -1.15 -2.08; O 137: -0.31 -3.05 -0.12; O 136: -2.70 1.97 0.03; O 134: 2.17 1.19 -2.00; O 76: 1.17 -1.46 -2.58; Zn 45: 0.67 2.46 -2.34; Ga 29: 1.07 -3.07 1.20; O 158: -1.46 2.09 2.82; Zn 39: -2.03 0.57 -2.94; Ga 26: 3.38 1.50 -0.62; Zn 68: -1.77 3.74 -0.34; O 95: 0.18 -2.79 2.79; Ga 33: 2.30 -0.15 -3.25", "atoms": [{"line": "O 1s of atom 119", "is": "the most changed O within 4 Å", "neighbours_(and_how_many_O_each_metal_has)": "Ga at 1.76 Å (3 O), Zn at 1.97 Å (4 O), Zn at 2.02 Å (5 O)", "from_the_defect_Å": 2.72, "in_the_perfect_film": "Ga at 1.81 Å (4 O), Zn at 1.92 Å (4 O), Zn at 1.93 Å (5 O)", "moved_from_there_Å": 0.11, "initial-state_shift_in_r²SCAN_eV": 0.1, "of_which_the_change_from_the_perfect_film_eV": 0.83, "shift_with_the_hole_eV": {"r²SCAN": 0.11, "LAK": 0.14, "HSE06": 0.12}}, {"line": "Ga 2p of atom 27", "is": "the nearest metal to an H on metal", "neighbours": "O at 1.85, 1.85 and 1.85 Å; H at 1.62 Å; nearest metal In at 2.98 Å", "from_the_defect_Å": 1.62, "in_the_perfect_film": "O at 1.80, 1.84, 1.85 and 1.86 Å; nearest metal In at 2.95 Å", "moved_from_there_Å": 0.14, "initial-state_shift_in_r²SCAN_eV": 0.65, "of_which_the_change_from_the_perfect_film_eV": 0.61, "shift_with_the_hole_eV": {"r²SCAN": 0.48, "LAK": 0.47, "HSE06": 0.51}}], "other_atoms_within_4_Å": {"columns": "the atom (and its neighbours), its distance from the defect in Å, its initial-state shift in r²SCAN, and the change in that from the perfect film, in eV", "rows": ["Zn 63 (3 O and 1 H, was 4 O) 1.87 0.89 0.84", "Ga 21 (3 O, was 4 O) 2.41 0.84 1.10", "O 109 (Ga2Zn) 2.76 0.43 0.02", "O 147 (InZn2) 2.83 -0.46 0.19", "O 122 (InGaZn2) 2.91 0.32 0.09", "O 110 (InGa2) 3.03 0.53 0.06", "O 98 (Zn4) 3.06 0.20 0.18", "O 137 (Ga2Zn) 3.07 0.72 0.16", "O 136 (Ga2Zn) 3.07 0.62 0.58", "O 134 (Ga2Zn) 3.18 0.35 0.03", "O 76 (Ga2Zn) 3.19 0.65 0.12", "Zn 45 (4 O) 3.46 0.05 0.04", "Ga 29 (4 O) 3.47 0.21 0.00", "O 158 (GaZn3) 3.50 0.75 0.47", "Zn 39 (3 O) 3.62 0.61 0.05", "Ga 26 (4 O) 3.75 0.27 -0.02", "Zn 68 (4 O) 3.90 -0.39 0.17", "O 95 (Ga2Zn) 3.95 0.26 0.00", "Ga 33 (4 O) 3.99 0.12 0.02"]}, "initial-state_shifts_in_r²SCAN_of_the_cell's_89_O": {"mean_change_from_the_perfect_film_of_the_12_within_4_Å_eV": 0.23, "greatest_eV": {"here": 0.75, "at_the_same_sites_in_the_perfect_film": 0.72}, "number_over_+0.8_eV": {"here": 0, "at_the_same_sites_in_the_perfect_film": 0}}, "rough_addition_to_the_shifts_beside_the_defect_if_it_were_alone,_with_no_background_or_free_carriers,_as_a_point_charge_in_the_film's_calculated_static_permittivity_eV": 0.23, "mean_seconds_for_one_hole_on_16_vCPUs,_with_the_last_two_starting_from_r²SCAN's_orbitals": {"the start in PBEsol": 297, "r²SCAN": 435, "LAK": 499, "HSE06": 2832}, "run_times": ["r²SCAN ground state, with core levels and field gradients, in VASP, 2 runs (162 atoms): 559 to 654 s each on 16 vCPUs (AMD EPYC).", "single points with a core hole in r²SCAN, then LAK, then HSE06, in VASP, 2 runs (162 atoms): 3,882 to 4,248 s each on 16 vCPUs (AMD EPYC, Intel Xeon).", "LAK ground state, with core levels and field gradients, in VASP (162 atoms): 582 s on 16 vCPUs (AMD EPYC).", "HSE06 ground state, with core levels and field gradients, in VASP (162 atoms): 2,555 s on 16 vCPUs (Intel Xeon)."]}